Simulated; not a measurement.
{"film": "amorphous MgSiO₃", "gas": "Ne", "method": "Plane-wave PAW DFT in VASP 6.6.1, at Γ, in fixed periodic cells with one neutral molecule or atom of the gas. The learned potential PET-MAD-S 1.6, with D3, proposed the sites and paths, and chose the optimiser's steps. Any structure here was then relaxed on r²SCAN+rVV10's own forces, with a cutoff of 400 eV and VASP's standard PAW datasets for most non-metals. Those settings also gave the vibrations, and leave multiple bonds such as N₂'s about 1% too long. Energies are single points at those structures, with more accurate datasets and a cutoff of 600 eV, in r²SCAN+rVV10, rev-vdW-DF2, PBE0-D3(BJ) and r²SCAN. The last lacks long-range dispersion, and any of them may prefer another site or path than the first's. Spin is assumed to be absent. Energies have no zero-point or thermal term, unless they say so.", "cells": "The film is modelled by 5 periodic cells, with no surface, which were chosen from 8 for a low energy and a wide gap. They were quenched from the melt, with springs to keep hot anions from pairing: 5 by the learned potential NEP89, under 1 GPa, at a median of about 9 K/ps. The learned potential PET-MAD-S 1.6 then annealed each briefly and kept whichever of 210 or more local disturbances lowered it, and r²SCAN+rVV10 relaxed it to zero stress. This case tried 5 of them, with their atoms relaxed again in VASP.", "check_against_measurements": "This case has no verdict of its own. r²SCAN+rVV10's medians, with zero-point energy, were compared with measurements by marks that were set beforehand. Plain, melt-quenched amorphous SiO₂ passes, against silica glass. For He, Ne, H₂, O₂, Ar and N₂ the barriers to diffusion are off by 0.11 eV (14%) on average, and the permeabilities, at 200 to 1,000 °C, by a factor of 5. With Kr too, the permeabilities' activation energies are off by 0.16 eV (19%). Ar's barriers are too high, and O₂'s and N₂'s too low. SiO₂ of ordinary density that was built by bond switching is too open: its permeabilities are about 30 times too high, and their activation energies just miss their mark of 25%. A looser set of four barriers to diffusion, whose real films may differ from these cells, is off by 44%, and misses its mark of 35%. He's in amorphous ZrSiO₄ is within 1%, and water's is too low by under 10% in SiO₂ and by about a quarter in porous SiCOH, but H₂'s in hydrogenated carbon is six times too high. Against membranes that probably have pores or defects, with no mark, the activation energies of He and H₂ in SiC:H are six to eight times too high, and in the most methylated SiCOH, He's is about 20% too high and CO₂'s a third of the measured one. So a deposited film may pass a gas far more easily than these cells do.", "known_errors": "These are of the barrier to permeation in r²SCAN+rVV10, with percentages of the values' mean size. A case's cells scatter by 0.42 eV (37%) on average, as a standard deviation, so a median of five is itself rough. In cells of 22 films, nearly all of light elements, eight k-points or single points in a second code (our DFT code) each moved it by under 0.01 eV (under 1%) on average. Relaxing at the final settings moved it by 0.02 eV (1%), mostly through one cell that fell by a fifth. In the learned potential, eight copies of the cell with one molecule lowered it by 0.04 eV (3%) on average, and by up to 0.12 eV, in the 20 that converged. A harder search from another seed gave the same value, to 0.03 eV, in 24 of 28 cells, a lower one in two, a higher one in one, and no path in one. ", "film_alone": {"atoms_in_a_cell": {"Mg": 22, "O": 66, "Si": 22}, "density_g_per_cm3": 2.81, "median_gap_at_Γ_eV": {"r²SCAN+rVV10": 4.24, "rev-vdW-DF2": 3.65, "PBE0-D3(BJ)": 6.2, "r²SCAN": 4.34}}, "definitions": "A cell's path is the lowest that was found on which the gas can go on without end, in any one direction, through the periodic film. A window is a narrow place between two voids, and a top is a maximum of the energy along a path. The barrier to permeation is the highest top's energy minus the free gas's, and is negative where the whole path lies below that. The barrier to diffusion is that top's energy minus the cell's lowest site's, for a gas that has come to equilibrium among the sites. The gas has to stay whole, with no new covalent bond, though it may bind to a metal's ion, and H₂O, NH₃, HF and H₂ to any cation. Nothing here includes pinholes, cracks, grain boundaries, pores wider than a cell or transport after a reaction, any of which can carry far more in a real film. The potential searched the windows, dropping any hop in which the gas reacts, and it alone shows that a path joins up. DFT converged those of its tops that could be the highest, and their rivals, and then relaxed to both sides of the highest. A ring is a loop of the film's bonds at that top. The gas is followed in straight lines from the top to the minima on both sides, and may cross the smallest ring well before or after the top, which counts only if that ring is still whole. A larger ring is also named if one was found around the gas at the top. A top's lowest vibration is taken for the one along the path, and is left out. The gas's vibrations are harmonic, with the film held. One whose force constant is negative or under 0.05 eV/Å² is listed as soft, and is raised to that wherever it's used. The film's strain energy is that of its atoms as they stand, with the gas taken away, minus the relaxed film's. Two of the film's atoms count as bonded up to 0.33 Å beyond their covalent radii's sum, but not a metal to a metal, Si or Ge, nor two cations that only share an edge. A bond is listed as broken or made only if their distance also changes by more than 0.5 Å.", "cells_with_a_value": 5, "doubts": ["Some of these results are doubtful; see the notes after them."], "median_barrier_to_permeation_eV": {"r²SCAN+rVV10": 1.63, "rev-vdW-DF2": 1.89, "PBE0-D3(BJ)": 1.72, "r²SCAN": 1.75}, "methods_with_dispersion_agree_on_that": {"on_the_sign": true, "spread_eV": 0.26, "as_a_percent_of_r²SCAN+rVV10's": 16}, "median_barrier_to_diffusion_eV": {"r²SCAN+rVV10": 1.54, "rev-vdW-DF2": 1.64, "PBE0-D3(BJ)": 1.5, "r²SCAN": 1.54}, "r²SCAN+rVV10's_medians_with_the_gas's_zero-point_energy_eV": {"permeation": 1.66, "diffusion": 1.55}, "rough_permeability": {"about": "By transition-state theory at each cell's highest top alone: (kT/h) × (q_top/q_gas) × exp(−E/kT) × L²/(3V) ÷ RT. E is the barrier to permeation with no zero-point energy, L the path's repeat and V the cell's volume. q_top is the partition function of the gas's vibrations there, less the lowest, and q_gas the free ideal gas's in a unit volume, both from the bottoms of their wells. Every method takes r²SCAN+rVV10's vibrations. For a dilute gas, the flux through a film is this times the difference in pressure, divided by the thickness. It leaves out other paths and tops, tunnelling, the film's own motion and any change in the film on heating. It's therefore uncertain by a power of ten at best, and by many where the barrier is high, the film is cold or the cells differ.", "median_log10_of_mol_per_m_s_Pa": {"25 °C": {"r²SCAN+rVV10": -41.6, "rev-vdW-DF2": -46.1, "PBE0-D3(BJ)": -43.2, "r²SCAN": -43.7}, "200 °C": {"r²SCAN+rVV10": -31.3, "rev-vdW-DF2": -34.1, "PBE0-D3(BJ)": -32.3, "r²SCAN": -32.6}, "400 °C": {"r²SCAN+rVV10": -26.1, "rev-vdW-DF2": -28.0, "PBE0-D3(BJ)": -26.8, "r²SCAN": -27.0}, "900 °C": {"r²SCAN+rVV10": -20.8, "rev-vdW-DF2": -21.9, "PBE0-D3(BJ)": -21.2, "r²SCAN": -21.3}}, "r²SCAN+rVV10's_in_each_cell": {"25 °C": [-43.7, -36.6, -41.6, -46.7, -36.4], "200 °C": [-32.8, -28.2, -31.3, -34.7, -28.1], "400 °C": [-27.3, -24.0, -26.1, -28.6, -23.9], "900 °C": [-21.6, -19.7, -20.8, -22.4, -19.6]}}, "by_cell": {"cell 1": {"search": "The potential tried 72 windows and relaxed 22 hops among 30 sites, in 13,921 force calls. The path repeats after 10.8 Å. DFT was run at 1 of its 3 tops, and at 2 of rival paths.", "highest_top": {"energy_above_the_free_gas_eV": {"r²SCAN+rVV10": 1.72, "rev-vdW-DF2": 1.9, "PBE0-D3(BJ)": 1.92, "r²SCAN": 1.87}, "r²SCAN+rVV10": {"it_is": "a converged saddle", "zero-point_energy_above_the_free_gas's_eV": 0.04, "gas's_wavenumbers_per_cm": [300, 410], "nearest_contacts_Å": "Ne···O 2.28, Ne···Mg 2.28, Ne···O 2.29, Ne···O 2.34, Ne···O 2.46, Ne···O 2.51", "gas's_Bader_charge": -0.06, "from_its_centre_to_the_untouched_film's_nearest_atom_Å": 1.77, "film's_largest_move_Å": "O 0.55", "film's_strain_energy_eV": 0.63, "film's_bonds_changed": "none", "film's_atoms_within_4_Å_of_that_centre": "O -1.91 -1.19 0.34; Mg 0.52 1.31 1.80; O 1.32 0.35 -1.85; O 2.10 0.60 0.83; O -1.24 0.00 -2.12; O -1.60 1.27 1.46; O -0.43 -0.64 2.42; Si 2.45 0.12 -0.67; Si -1.91 -0.29 1.74; Si -2.16 -1.01 -1.23; Si 0.20 0.04 -2.94; O 3.01 -1.33 -0.63; Mg 2.59 -0.88 2.25; O 1.59 0.66 3.39; O -3.54 -0.15 -1.41; O -2.24 -2.49 -1.85; Si -0.05 -1.96 3.29; O 0.40 -1.48 -3.51; O 3.49 1.27 -1.26"}}, "barrier_to_diffusion_eV": {"r²SCAN+rVV10": 1.76, "rev-vdW-DF2": 1.83, "PBE0-D3(BJ)": 1.84, "r²SCAN": 1.78}, "the_step_across_that_top_in_r²SCAN+rVV10": {"gas's_move_Å": 6.5, "film's_largest_move_Å": 0.2, "smallest_ring_found_that_the_gas_passes_through": "MgSi₄O₅", "top_above_the_minima_on_its_two_sides,_at_the_relaxations'_settings_eV": [1.74, 1.75]}}, "cell 2": {"search": "The potential tried 72 windows and relaxed 27 hops among 32 sites, in 16,226 force calls. The path repeats after 11.2 Å. DFT was run at 2 of its 6 tops, and at 3 of rival paths.", "highest_top": {"energy_above_the_free_gas_eV": {"r²SCAN+rVV10": 1.31, "rev-vdW-DF2": 1.58, "PBE0-D3(BJ)": 1.45, "r²SCAN": 1.43}, "r²SCAN+rVV10": {"it_is": "a converged saddle", "zero-point_energy_above_the_free_gas's_eV": 0.04, "gas's_wavenumbers_per_cm": [270, 300], "nearest_contacts_Å": "Ne···Mg 2.27, Ne···O 2.32, Ne···O 2.40, Ne···O 2.40, Ne···O 2.46, Ne···O 2.47", "gas's_Bader_charge": -0.07, "from_its_centre_to_the_untouched_film's_nearest_atom_Å": 2.02, "film's_largest_move_Å": "Mg 0.99", "film's_strain_energy_eV": 0.49, "film's_bonds_changed": {"broken": {"Mg–O": 5}, "made": {"Mg–O": 5}}, "film's_atoms_within_4_Å_of_that_centre": "Mg -1.73 -0.65 -1.32; O 1.62 -1.47 -0.75; O -1.59 -1.76 0.33; O -2.09 1.19 -0.10; O 0.52 1.58 1.81; O 1.14 1.97 -0.96; Mg 2.40 0.40 -0.64; Mg -0.26 2.51 0.39; Mg -0.91 -1.15 2.13; O 0.76 -2.18 1.76; Si 1.43 -2.60 0.35; O 2.73 0.04 1.49; Si 1.90 1.13 2.41; O -2.34 0.21 2.45; Si -3.05 0.93 1.19; O -1.43 -2.14 -2.51; O 2.55 0.02 -2.61; Si 0.78 2.88 -2.23; O -2.31 0.70 -2.98; O -0.81 3.13 -2.30"}}, "barrier_to_diffusion_eV": {"r²SCAN+rVV10": 1.45, "rev-vdW-DF2": 1.63, "PBE0-D3(BJ)": 1.5, "r²SCAN": 1.46}, "the_step_across_that_top_in_r²SCAN+rVV10": {"gas's_move_Å": 3.5, "film's_largest_move_Å": 1.0, "smallest_ring_found_that_the_gas_passes_through": "Mg₄SiO₅", "top_above_the_minima_on_its_two_sides,_at_the_relaxations'_settings_eV": [1.14, 0.09]}}, "cell 3": {"search": "The potential tried 74 windows and relaxed 44 hops among 36 sites, in 24,238 force calls. The path repeats after 11.2 Å. DFT was run at 2 of its 5 tops, and at 5 of rival paths.", "highest_top": {"energy_above_the_free_gas_eV": {"r²SCAN+rVV10": 1.63, "rev-vdW-DF2": 1.89, "PBE0-D3(BJ)": 1.72, "r²SCAN": 1.75}, "r²SCAN+rVV10": {"it_is": "a converged saddle", "zero-point_energy_above_the_free_gas's_eV": 0.03, "gas's_wavenumbers_per_cm": [140, 320], "nearest_contacts_Å": "Ne···O 2.33, Ne···O 2.42, Ne···O 2.56, Ne···Mg 2.67, Ne···O 2.74, Ne···Si 2.79", "gas's_Bader_charge": -0.05, "from_its_centre_to_the_untouched_film's_nearest_atom_Å": 1.63, "film's_largest_move_Å": "Mg 1.47", "film's_strain_energy_eV": 1.25, "film's_bonds_changed": {"broken": {"Mg–O": 3}, "made": {"Mg–O": 2}}, "film's_atoms_within_4_Å_of_that_centre": "O -1.78 -1.31 -0.74; O 1.11 2.14 0.19; O 2.36 -0.14 0.98; Mg -1.48 -1.90 1.14; O 0.47 -2.34 1.35; Si 2.45 1.33 0.13; Mg -2.00 0.19 -1.98; O 0.50 0.52 2.79; Mg -0.76 2.79 0.23; Mg 1.79 -2.37 -0.10; O -2.20 1.88 -0.94; Si 1.99 -0.06 2.59; O 2.94 0.82 -1.41; O -2.80 -0.56 1.84; O 2.25 -1.68 -1.97; O -1.25 2.34 2.25; O -0.60 0.23 -3.45; Si -1.75 -2.63 -1.65; O -0.55 -2.38 -2.78; Si -0.13 1.93 3.36"}}, "barrier_to_diffusion_eV": {"r²SCAN+rVV10": 1.54, "rev-vdW-DF2": 1.64, "PBE0-D3(BJ)": 1.5, "r²SCAN": 1.54}, "the_step_across_that_top_in_r²SCAN+rVV10": {"gas's_move_Å": 2.4, "film's_largest_move_Å": 0.2, "smallest_ring_found_that_the_gas_passes_through": "Mg₃Si₃O₆", "top_above_the_minima_on_its_two_sides,_at_the_relaxations'_settings_eV": [0.18, 0.31]}}, "cell 4": {"search": "The potential tried 74 windows and relaxed 30 hops among 33 sites, in 20,248 force calls. The path repeats after 10.8 Å. DFT was run at 5 of its 8 tops, and at 3 of rival paths.", "highest_top": {"energy_above_the_free_gas_eV": {"r²SCAN+rVV10": 1.9, "rev-vdW-DF2": 2.16, "PBE0-D3(BJ)": 2.04, "r²SCAN": 2.03}, "r²SCAN+rVV10": {"it_is": "a converged saddle", "zero-point_energy_above_the_free_gas's_eV": 0.04, "gas's_wavenumbers_per_cm": [260, 430], "nearest_contacts_Å": "Ne···Mg 2.13, Ne···O 2.19, Ne···O 2.25, Ne···O 2.42, Ne···Si 2.51, Ne···O 2.53", "gas's_Bader_charge": -0.05, "from_its_centre_to_the_untouched_film's_nearest_atom_Å": 1.6, "film's_largest_move_Å": "O 0.62", "film's_strain_energy_eV": 0.9, "film's_bonds_changed": "none", "film's_atoms_within_4_Å_of_that_centre": "Mg 0.89 1.06 -1.61; O 0.44 -2.13 0.23; O -1.76 1.14 0.82; O 0.56 2.35 -0.20; Si -0.64 2.23 0.97; O 1.65 -0.87 -1.71; Si 1.89 -1.74 -0.37; O -0.54 0.53 -2.76; Si -0.94 -2.75 -0.38; O 2.78 -0.89 0.73; O 0.31 1.91 2.33; O -1.50 -2.03 -1.70; O -2.01 -2.48 0.81; Mg -0.08 -1.45 -2.98; Mg -3.49 0.40 0.92; O -3.72 -0.16 -1.11; O 2.56 1.69 -2.43"}}, "barrier_to_diffusion_eV": {"r²SCAN+rVV10": 2.04, "rev-vdW-DF2": 2.1, "PBE0-D3(BJ)": 2.04, "r²SCAN": 2.04}, "the_step_across_that_top_in_r²SCAN+rVV10": {"gas's_move_Å": 6.1, "film's_largest_move_Å": 0.3, "smallest_ring_found_that_the_gas_passes_through": "Mg₂Si₃O₅", "larger_ring_found_around_the_gas_at_the_top": "Mg₃Si₃O₆", "top_above_the_minima_on_its_two_sides,_at_the_relaxations'_settings_eV": [1.12, 2.0]}}, "cell 5": {"search": "The potential tried 72 windows and relaxed 38 hops among 28 sites, in 21,211 force calls. The path repeats after 10.9 Å. DFT was run at 1 of its 3 tops, and at 0 of rival paths.", "highest_top": {"energy_above_the_free_gas_eV": {"r²SCAN+rVV10": 1.3, "rev-vdW-DF2": 1.4, "PBE0-D3(BJ)": 1.52, "r²SCAN": 1.46}, "r²SCAN+rVV10": {"it_is": "a converged saddle", "zero-point_energy_above_the_free_gas's_eV": 0.04, "gas's_wavenumbers_per_cm": [210, 360], "nearest_contacts_Å": "Ne···O 2.31, Ne···O 2.32, Ne···Mg 2.32, Ne···Mg 2.34, Ne···O 2.46, Ne···O 2.52", "gas's_Bader_charge": -0.06, "from_its_centre_to_the_untouched_film's_nearest_atom_Å": 2.03, "film's_largest_move_Å": "O 0.74", "film's_strain_energy_eV": 0.54, "film's_bonds_changed": {"broken": {"Mg–O": 2}, "made": {"Mg–O": 2}}, "film's_atoms_within_4_Å_of_that_centre": "O -1.58 -0.51 -1.60; O 2.06 -0.81 0.69; Mg 2.06 0.98 -0.43; Mg -1.91 1.17 -0.67; O 0.92 1.10 2.00; O -1.65 1.36 1.33; Si -1.75 -1.93 -0.93; O 0.97 1.86 -1.81; Si 1.93 -0.15 2.18; Si -0.61 1.39 2.55; O 1.91 -0.48 -2.26; O -0.44 -2.88 -0.77; Mg 1.37 -2.79 0.12; O -2.58 -1.78 0.48; Si 1.34 0.91 -3.06; O -1.90 1.94 -2.52; O 1.43 -1.31 3.18; O 2.63 2.92 0.07; O -1.72 3.53 -0.55; O -0.84 0.49 3.87; Mg -1.97 0.27 -3.47"}}, "barrier_to_diffusion_eV": {"r²SCAN+rVV10": 1.35, "rev-vdW-DF2": 1.29, "PBE0-D3(BJ)": 1.41, "r²SCAN": 1.37}, "the_step_across_that_top_in_r²SCAN+rVV10": {"gas's_move_Å": 6.5, "film's_largest_move_Å": 0.5, "smallest_ring_found_that_the_gas_passes_through": "Mg₂Si₃O₅", "top_above_the_minima_on_its_two_sides,_at_the_relaxations'_settings_eV": [1.35, 0.81]}}}, "notes_on_the_results": {"doubts": ["At cell 2's highest top, the film has settled 0.09 eV below its first form, even with the gas taken out, so that energy counts from the settled film.", "At cell 2's lowest site, the film has settled 0.09 eV below its first form, even with the gas taken out, so that energy counts from the settled film."]}, "run_times": ["r²SCAN+rVV10 relaxation and vibrations of the free gas, in VASP (1 atoms): 50 s on 16 vCPUs (AMD EPYC).", "single points in r²SCAN+rVV10, then rev-vdW-DF2, then r²SCAN, then PBE0-D3(BJ), in VASP, 18 runs (1 to 111 atoms): 209 to 1,676 s each on 16 vCPUs (AMD EPYC, Intel Xeon).", "r²SCAN+rVV10 relaxation of the film alone, in VASP, 12 runs (110 atoms): 108 to 1,566 s each on 16 vCPUs (AMD EPYC, Intel Xeon).", "the search for sites and paths with the learned potential PET-MAD-S 1.6, 5 runs (111 atoms): 2,258 to 4,004 s each on 16 vCPUs (AMD EPYC, Intel Xeon).", "r²SCAN+rVV10 relaxation of the gas at a site, in VASP, 16 runs (111 atoms): 134 to 307 s each on 16 vCPUs (AMD EPYC, Intel Xeon).", "r²SCAN+rVV10 search for the saddle at a top, in VASP, 26 runs (111 atoms): 314 to 2,322 s each on 16 vCPUs (AMD EPYC, Intel Xeon).", "r²SCAN+rVV10 relaxations from both sides of the highest top, in VASP, 7 runs (111 atoms): 444 to 2,468 s each on 16 vCPUs (AMD EPYC, Intel Xeon).", "single points in r²SCAN+rVV10, in VASP, 10 runs (110 atoms): 167 to 449 s each on 16 vCPUs (AMD EPYC, Intel Xeon).", "r²SCAN+rVV10 vibrations of the gas in the held film, in VASP, 10 runs (111 atoms): 308 to 507 s each on 16 vCPUs (AMD EPYC, Intel Xeon)."]}